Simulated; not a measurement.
{"formula": "NiIrVS4", "space_group": "Imma", "property": "band gap", "method": {"name": "HSE06, without phonons or spin–orbit coupling", "program": "dft", "known_error": "In our tests on 44 magnetic insulators of 3d metals, HSE06 missed the measured gap, mostly an edge of absorption, by 0.7 eV on average, and was usually too wide."}, "notes": ["The least direct gap is taken within one spin.", "HSE06's band edges were sought on its k-mesh, at points where the ground state's bands lie at or near their edges, and where its own levels pointed to a narrower gap. So a place that symmetry doesn't fix is usually taken from those bands, and is only rough.", "HSE06 can open a false gap in a magnetic chalcogenide, pnictide or intermetallic compound of V, Cr, Fe, Co or Ni that is really a metal, or make a real gap far too wide: in one of our tests three times the measured one.", "HSE06 with spin–orbit coupling isn't set up here for magnets.", "Spin–orbit coupling, which is left out, may change this gap.", "Coordinates of k are in the reciprocal axes of the conventional cell.", "The remaining notes are on the crystal's structure and ground state.", "Without a U, r²SCAN can turn an insulating sulfide or selenide with moments into a metal, as r²SCAN did GaV₄S₈ in our tests, though most such metals had no gap in HSE06 either.", "r²SCAN can give a metal moments that are too large, or that the real one lacks, and can choose the wrong order."], "caution": "Some of these results are doubtful; see the notes after them.", "structure": {"cell": {"a": 6.699, "b": 7.196, "c": 9.661}, "sites": [["Ni", "4e", 0, 0.25, 0.6355], ["Ir", "4a", 0, 0, 0], ["V", "4c", 0.25, 0.25, 0.25], ["S", "8h", 0, 0.0129, 0.2466], ["S", "8i", 0.2343, 0.25, 0.0002]], "relaxed_in": "r²SCAN", "starting_structure": "a calculated one from the Alexandria database"}, "values": {"band_gap_eV": 0.36, "gap_type": "between opposite spins", "valence_top_at": "zone-boundary point k = (0, 0, 1)", "conduction_bottom_at": "Γ", "least_direct_gap_eV": 0.91, "least_direct_gap_at": "near k = (0, 0.56, 0.06)", "band_gap_with_spin_orbit_eV": null}, "ground_state": {"method": "r²SCAN", "program": "dft", "energy_above_hull_meV_per_atom": 30, "band_gap_eV": 0.0, "band_gap_with_spin_orbit_eV": 0.0, "magnetic_order": "ferrimagnetic"}, "notes_on_the_results": {"notes": ["The valence top is in the minority spin, and the conduction bottom in the other.", "HSE06's state is the lower of two that were found with the d or f orbitals filled differently, by 2 meV per atom."]}, "run_times": {"this_property": ["HSE06 single point with band energies, 4 runs (14 atoms, 4×4×4 k-mesh, spin-polarised): from 89 s (bands at 8 k-points) to 1.7 min (bands at 15 k-points) on 16 vCPUs (AMD EPYC), summing to 6.4 min.", "PBEsol+U single point, 2 runs (14 atoms, 16 k-points, spin-polarised): 8 to 13 s each on 4 vCPUs (AMD EPYC).", "PBEsol+U search for the lowest filling of the orbitals (14 atoms, 16 k-points, spin-polarised, light settings): 3.2 min on 4 vCPUs (AMD EPYC).", "Together these used 1.9 vCPU-hours."]}}